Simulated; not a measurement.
{"formula": "RbSmMgS3", "space_group": "P2_1/m", "property": "core-level shift in X-ray photoemission", "of": {"line": "Mg 2p", "reference": "magnesium, in space group 194"}, "method": {"name": "r²SCAN without spin–orbit coupling, with a core electron taken out of one atom in a supercell of 48 atoms, and the valence electrons relaxed (ΔSCF). Our own script subtracts the reference crystal's result", "program": "VASP 6.6.1, with our DFT code and pydefect 0.10.1 for a charged supercell's images", "known_error": "In our tests on 31 lines of mostly covalent crystals with a gap and no oxygen or halogen, it missed the measured shifts by 0.3 eV on average, usually too high, and by about 0.9 in diamond, AlN and ZnS, while in ionic oxides most shifts were about 1 eV too high."}, "notes": ["The hole leaves the supercell charged. The screening part includes a correction of +0.48 eV for its periodic images, with the electrons' permittivity of 3.3 to 4.3 that our DFT code gives in r²SCAN.", "Counted from the valence band's top, as the known error's measurements of such crystals are too, a shift tells as much of that top as of the atom's charge. Counted from the Fermi level, as most spectra are, the line would lie higher by up to that top's real distance from the conduction band. The top is r²SCAN's, whose error differs between kinds of state, so a small shift between two crystals with unlike tops may be the functional's.", "The 4f electrons of Sm are held in the core, so the line is counted from a valence band's top that leaves out their levels, though those may be the real crystal's highest filled ones.", "A positive shift is a higher binding energy than the reference's. The initial-state part is from the level's depth in the ground state, and the screening part is positive where the hole is screened less well than in the reference. Satellites, vibrations and surfaces are left out.", "The level's depth is from the crystal's own cell, and the screening part from two runs of the supercell with the same settings, with the hole and without. There the hole's atom is a species of its own, and the others may have softer PAW files.", "The reference was calculated at its measured structure.", "The remaining notes are on the crystal's structure and ground state.", "Sm is calculated as trivalent, with its 4f electrons held in the core, so their moment and levels are left out. Its PAW file is pslibrary's, regenerated with an added f projector that was set by agreement with VASP.", "Sm's empty 4f level may really lie below the conduction band, and narrow the gap.", "The gap in r²SCAN+rVV10 is usually too narrow, unless a real 4f level lies inside it."], "values": {"binding_energy_from_the_valence_band_top_eV": 49.11, "binding_energy_shift_eV": -0.39, "initial_state_part_eV": -1.94, "screening_part_eV": 1.55, "counted_from": "the valence band's top", "reference_counted_from": "the Fermi level"}, "structure": {"cell": {"a": 8.949, "b": 4.155, "c": 9.65, "beta": 106.38}, "sites": [["Rb", "2e", 0.2047, 0.25, 0.2303], ["Sm", "2e", 0.6672, 0.25, 0.1358], ["Mg", "2e", 0.0854, 0.25, 0.6092], ["S", "2e", 0.1194, 0.25, 0.8626], ["S", "2e", 0.5349, 0.25, 0.844], ["S", "2e", 0.8102, 0.25, 0.46]], "relaxed_in": "r²SCAN+rVV10", "starting_structure": "a calculated one from the Alexandria database"}, "ground_state": {"method": "r²SCAN+rVV10", "program": "our DFT code", "energy_above_hull_meV_per_atom": 87, "magnetic_order_without_4f_moments": "none"}, "run_times": {"this_property": ["Our DFT code, r²SCAN DFPT permittivity and Born charges with their ground state (12 atoms, 30 k-points, 256-point k-mesh for the field's response in a reduced basis, 480-point k-mesh for the sum of the electric susceptibility): 2.8 min on 16 vCPUs (Intel Xeon).", "pydefect, image-charge correction: 1 s on 4 vCPUs (Intel Xeon).", "Its runs, timed or not, include those on its reference."]}}